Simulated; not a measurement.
{"formula": "NaCu2HgCl6", "space_group": "C2/c", "property": "relaxed structure and formation energy", "method": {"name": "r²SCAN+U+rVV10 (U = 3 eV on Cu)", "program": "dft", "known_error": "On oxides, oxysalts and halides of mono- and divalent Cu in our tests, each left out of the fit of its elements' energies, it missed measured formation enthalpies by 0.02 eV per atom on average. Its competing phases and elements may have used any of our builds. Put on one zero, their energies agreed within 0.13 meV per atom in nine of ten, but about one magnetic run in fifty ended in another state."}, "notes": ["DFT took every step of the relaxation. No distortion of lower symmetry was looked for, except any that an order of spins or orbitals brings, so the crystal may be unstable against one.", "The values with spin–orbit coupling rest on a further run, with no atom moved and the spins started along c. All the others leave it out.", "The hull is built from a list of measured and predicted phases of these elements, in the same method. Most of those were relaxed by a learned potential and then loosely by DFT, which in a few left the potential's cell as it was.", "The energies of the metals with a U, and of O₂, F₂ and Cl₂, each have a shift that is fitted to measured formation enthalpies.", "A label such as Cl1 counts that element's sites, in the structure's order.", "The formation energy is relative to bcc Na, Cu's fitted energy, solid Hg and Cl₂'s fitted energy.", "Our list of phases has no other structure of this formula, so none was compared.", "r²SCAN+U+rVV10 can choose the wrong magnetic order, or give one to a crystal that really has none."], "caution": "Some of these results are doubtful; see the notes after them.", "structure": {"cell": {"a": 12.4, "b": 11.756, "c": 6.621, "beta": 102.19}, "sites": [["Na", "4e", 0, 0.0941, 0.25], ["Cu", "8f", 0.1913, 0.4265, 0.2735], ["Hg", "4e", 0, 0.7344, 0.25], ["Cl", "8f", 0.1213, 0.2608, 0.0933], ["Cl", "8f", 0.1232, 0.0833, 0.6355], ["Cl", "8f", 0.1363, 0.4184, 0.5759]], "relaxed_in": "r²SCAN+U+rVV10 (U = 3 eV on Cu)", "before_relaxation": {"source": "a calculated one from the Alexandria database", "space_group": "C2/c", "cell": {"a": 12.807, "b": 12.249, "c": 6.728, "beta": 103.71}, "sites": [["Na", "4e", 0, 0.0906, 0.25], ["Cu", "8f", 0.195, 0.4259, 0.2776], ["Hg", "4e", 0, 0.7303, 0.25], ["Cl", "8f", 0.1158, 0.2697, 0.1001], ["Cl", "8f", 0.1215, 0.0878, 0.6457], ["Cl", "8f", 0.144, 0.4245, 0.5794]]}}, "values": {"formation_energy_eV_per_atom": -0.967, "energy_above_hull_meV_per_atom": 50, "band_gap_eV": 0.0, "states_at_fermi_level_per_eV_per_atom": 0.23, "unenhanced_sommerfeld_coefficient_mJ_per_K2_per_mol_of_atoms": 0.54, "density_g_per_cm3": 3.97, "volume_Å3_per_atom": 23.58, "magnetic_order": "ferromagnetic", "kind_of_order_is_decided_in_this_method": false, "net_moment_μB_per_formula_unit": 1.0, "formation_energy_with_spin_orbit_eV_per_atom": -0.964, "band_gap_with_spin_orbit_eV": 0.0, "states_at_fermi_level_with_spin_orbit_per_eV_per_atom": 0.23, "dimensions_of_bonding": 3, "is_polar": false, "nearest_neighbours_Å": {"Cu–Cl": 2.25, "Hg–Cl": 2.45, "Na–Cl": 2.69}, "neighbours": {"Na": "6 Cl (2 at 2.69, 2 at 2.78 and 2 at 2.80 Å) [NaCl₆ octahedron, angles 83 to 98°]", "Cu": "4 Cl (2 at 2.25, 1 at 2.26 and 1 at 2.35 Å) [CuCl₄ tetrahedron, angles 104 to 116°]", "Hg": "6 Cl (2 at 2.45, 2 at 2.83 and 2 at 2.87 Å, the nearest two 177° apart)", "Cl1": "1 Cu at 2.35 Å, 1 Hg at 2.45 Å (Cu–Cl–Hg 123°) and 1 Na at 2.80 Å", "Cl2": "1 Cu at 2.25 Å, 2 Na at 2.69 and 2.78 Å and 1 Hg at 2.83 Å", "Cl3": "2 Cu at 2.25 and 2.26 Å (112° apart) and 1 Hg at 2.87 Å"}, "shortest_distances_of_other_pairs_Å": {"Cu–Cu": 3.73, "Na–Hg": 3.88, "Na–Na": 3.98}, "lowest_mixture_of_other_formulas": [{"formula": "HgCl2", "space_group": "Pnma", "share_of_atoms": 0.3, "formation_energy_eV_per_atom": -0.77, "structure_is_from": "the Materials Project"}, {"formula": "Cu13Cl15", "space_group": "Cm", "share_of_atoms": 0.255, "formation_energy_eV_per_atom": -0.716, "structure_is_by_analogy": true}, {"formula": "CuCl2", "space_group": "C2/m", "share_of_atoms": 0.245, "formation_energy_eV_per_atom": -0.754, "structure_is_from": "the Materials Project"}, {"formula": "NaCl", "space_group": "Fm-3m", "share_of_atoms": 0.2, "formation_energy_eV_per_atom": -2.091, "structure_is_from": "the Materials Project"}], "energy_above_that_mixture_meV_per_atom": 50, "lower_form_from_a_second_start": {"space_group": "P-1", "cell": {"a": 6.703, "b": 7.942, "c": 8.927, "alpha": 85.65, "beta": 79.84, "gamma": 84.28}, "sites": [["Na", "2i", 0.2461, 0.4044, 0.0843], ["Cu", "2i", 0.2241, 0.2908, 0.5945], ["Cu", "2i", 0.2656, 0.8614, 0.2409], ["Hg", "2i", 0.2626, 0.7784, 0.7301], ["Cl", "2i", 0.0762, 0.0999, 0.1507], ["Cl", "2i", 0.0806, 0.7658, 0.4576], ["Cl", "2i", 0.1276, 0.4537, 0.7995], ["Cl", "2i", 0.3762, 0.7278, 0.0236], ["Cl", "2i", 0.4002, 0.375, 0.3634], ["Cl", "2i", 0.4403, 0.0816, 0.6853]]}}, "notes_on_the_results": {"notes": ["The states at the Fermi level are averaged over about 0.1 eV. Its bands overlap so little that this average may be what gives it most of them, so they and the Sommerfeld coefficient are only rough.", "Through its 6 Cl, Na shares edges with 2 Na and 3 Hg, and corners with 6 Cu. Through its 4 Cl, Cu shares corners with 3 Na, 2 Cu (Cu–Cl–Cu 112°) and 4 Hg. Through its 6 Cl, Hg shares edges with 3 Na, and corners with 8 Cu.", "Started from a learned potential's guess instead, DFT relaxes the crystal into another form, with space group P-1 and 23.23 Å³ per atom, which is 6 meV per atom lower, and which the energy above the hull doesn't count. That form is ferromagnetic, with moments of up to 0.33 μB within atomic spheres.", "Neighbours in that form: Na has 6 Cl at 2.68 to 2.85 Å [NaCl₆ octahedron, angles 82 to 96°]. Cu1 and Cu2 have 4 Cl at 2.23 to 2.34 Å [CuCl₄ tetrahedron, angles 101 to 129°]. Hg has 6 Cl at 2.47 to 2.92 Å. Cl1 and Cl5 have 1 Cu at 2.28 to 2.34 Å, 1 Hg at 2.47 to 2.50 Å and 1 Na at 2.76 to 2.85 Å. Cl2 and Cl6 have 2 Cu at 2.23 to 2.29 Å (108 to 122° apart) and 1 Hg at 2.76 to 2.92 Å. Cl3 and Cl4 have 1 Cu at 2.25 to 2.28 Å, 2 Na at 2.68 to 2.78 Å and 1 Hg at 2.81 to 2.84 Å. The shortest Cu–Cu distance is 3.64 Å, Na–Na 3.88 Å and Na–Hg 3.89 Å.", "The other values and the later notes are of the crystal, and not of that form.", "The magnetic order is undecided, since the lowest states are too close to rank with confidence.", "Occupations of the d shells' natural orbitals, out of 1 for each spin, with U = 3 eV on Cu: Cu, majority 1.00 × 2, 0.99 × 3 and minority 1.00 × 2, 0.99, 0.98, 0.70.", "The electrons with a U may settle in several states, and this is the lowest that a search found in this cell.", "Any gap is under 0.05 eV, as the valence and conduction bands touch or nearly do. They are at most 0.01 eV apart.", "With spin–orbit coupling it has no gap, as the valence and conduction bands, of both spins together, touch. Without it there is none, as they touch.", "The crystal comes out as a metal with its U, which suits insulators: a U favours moments, and an order of charges or orbitals that would open a gap can be missed."]}, "run_times": {"relaxation_and_ground_state": ["The learned potential PET-MAD, first guess at the structure, which DFT may not use (20 atoms): 13 s on 4 vCPUs (AMD EPYC).", "r²SCAN+U+rVV10 single point, 66 runs: from 10 s (20 atoms, 12 k-points, spin-polarised, light settings) to 2.5 min (20 atoms, 256 k-points, spin-polarised) on 16 vCPUs, summing to 51 min.", "r²SCAN+U+rVV10 single point, 2 runs (20 atoms, 12 k-points, spin-polarised, light settings): 20 to 23 s each on 4 vCPUs (Intel Xeon).", "r²SCAN+U+rVV10 search for the lowest filling of the orbitals, 5 runs (20 atoms, spin-polarised, light settings): from 49 s to 68 min (both of those: 9 k-points) on 4 vCPUs (Intel Xeon), summing to 89 min.", "r²SCAN+U+rVV10 relaxation, 6 runs (20 atoms, spin-polarised): from 45 s (90 k-points, 2 steps) to 75 s (90 k-points, 5 steps) on 16 vCPUs (Intel Xeon), summing to 6.0 min.", "r²SCAN+U+rVV10 single point (20 atoms, 64 k-points, spin-polarised, light settings): 3.4 min on 16 vCPUs (Intel Xeon).", "r²SCAN+U+rVV10 single point with band energies, 3 runs (20 atoms, 256 k-points, spin-polarised): from 66 s (bands at 27 k-points) to 99 s (bands at 161 k-points) on 16 vCPUs (Intel Xeon), summing to 4.2 min.", "r²SCAN+U+rVV10 single point with density of states (20 atoms, 48 k-points, 384-point k-mesh for the density of states, spin-polarised): 99 s on 16 vCPUs (Intel Xeon).", "r²SCAN+U+rVV10+SOC single point with density of states (20 atoms, 48 k-points, 384-point k-mesh for the density of states): 17 min on 16 vCPUs (Intel Xeon).", "r²SCAN+U+rVV10+SOC single point with band energies (20 atoms, 48 k-points, bands at 18 k-points): 1.8 min on 16 vCPUs (Intel Xeon).", "Together these used 29 vCPU-hours."]}}